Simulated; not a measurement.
{"formula": "Ba2Ir2Sn2N", "space_group": "C2/m", "property": "relaxed structure and formation energy", "method": {"name": "r²SCAN", "program": "dft", "known_error": "On alloys and other crystals with few anions or none in our tests, it missed measured formation enthalpies by 0.05 eV per atom and volumes by 1.5% on average. Its competing phases and elements may have used any of our builds. Put on one zero, their energies agreed within 0.13 meV per atom in nine of ten, but about one magnetic run in fifty ended in another state."}, "notes": ["A learned potential took the relaxation's first steps, and DFT finished it. No distortion of lower symmetry was looked for, except any that an order of spins or orbitals brings, so the crystal may be unstable against one.", "The values with spin–orbit coupling rest on a further run, with no atom moved. All the others leave it out.", "The hull is built from a list of measured and predicted phases of these elements, in the same method. Most of those were relaxed by a learned potential and then loosely by DFT, which in a few left the potential's cell as it was.", "In our tests the cohesive energies of 22 transition metals missed by 0.4 eV per atom on average, and a compound carries its elements' errors in proportion.", "The states at the Fermi level are averaged over about 0.1 eV.", "The formation energy is relative to bcc Ba, fcc Ir, grey Sn and N₂ molecules.", "Our list of phases has no other structure of this formula, so none was compared."], "structure": {"cell": {"a": 12.352, "b": 4.442, "c": 8.014, "beta": 124.89}, "sites": [["Ba", "4i", 0.4389, 0, 0.186], ["Ir", "4i", 0.1707, 0, 0.2296], ["Sn", "4i", 0.1936, 0, 0.5917], ["N", "2a", 0, 0, 0]], "relaxed_in": "r²SCAN", "before_relaxation": {"source": "a calculated one from the Alexandria database", "space_group": "C2/m", "cell": {"a": 12.39, "b": 4.488, "c": 8.085, "beta": 124.89}, "sites": [["Ba", "4i", 0.439, 0, 0.1861], ["Ir", "4i", 0.1718, 0, 0.2307], ["Sn", "4i", 0.192, 0, 0.5908], ["N", "2a", 0, 0, 0]]}}, "values": {"formation_energy_eV_per_atom": -0.613, "energy_above_hull_meV_per_atom": 37, "cohesive_energy_eV_per_atom": 4.85, "band_gap_eV": 0.0, "states_at_fermi_level_per_eV_per_atom": 0.54, "unenhanced_sommerfeld_coefficient_mJ_per_K2_per_mol_of_atoms": 1.28, "density_g_per_cm3": 8.38, "volume_Å3_per_atom": 25.76, "magnetic_order": "none", "formation_energy_with_spin_orbit_eV_per_atom": -0.609, "band_gap_with_spin_orbit_eV": 0.0, "states_at_fermi_level_with_spin_orbit_per_eV_per_atom": 0.55, "dimensions_of_bonding": 3, "is_polar": false, "nearest_neighbours_Å": {"Ir–N": 1.84, "Ir–Sn": 2.65, "Ba–N": 3.0}, "neighbours": {"Ba": "2 N at 3.00 Å (95° apart), 5 Ir (2 at 3.48, 1 at 3.52 and 2 at 3.56 Å) and 6 Sn at 3.70 to 3.92 Å", "Ir": "1 N at 1.84 Å, 3 Sn (2 at 2.65 and 1 at 2.75 Å) and 5 Ba (2 at 3.48, 1 at 3.52 and 2 at 3.56 Å)", "Sn": "3 Ir (2 at 2.65 and 1 at 2.75 Å), 2 Sn at 3.37 Å and 6 Ba at 3.70 to 3.92 Å", "N": "2 Ir at 1.84 Å (180° apart) and 4 Ba at 3.00 Å [NIr₂Ba₄ octahedron, uneven bonds, angles 85 to 95°]"}, "shortest_distances_of_other_pairs_Å": {"Ir–Ir": 3.68}, "lowest_mixture_of_other_formulas": [{"formula": "BaIrSn2", "space_group": "Cmcm", "share_of_atoms": 0.571, "formation_energy_eV_per_atom": -0.611, "structure_is_by_analogy": true}, {"formula": "BaIrN", "space_group": "P4/mmm", "share_of_atoms": 0.429, "formation_energy_eV_per_atom": -0.702, "structure_is_from": "our own calculations"}], "energy_above_that_mixture_meV_per_atom": 37}, "notes_on_the_results": {"notes": ["No lower state came from starting with parallel or opposed spins."]}, "run_times": {"relaxation_and_ground_state": ["The learned potential PET-MAD, first guess at the structure, which DFT may not use (7 atoms): 11 s on 4 vCPUs (Intel Xeon).", "r²SCAN single point, 9 runs (7 atoms): from 12 s (192 k-points, light settings) to 27 s (480 k-points) on 4 vCPUs (AMD EPYC), summing to 2.6 min.", "r²SCAN single point, 4 runs (14 atoms, spin-polarised, light settings): from 10 s (96 k-points) to 16 s (120 k-points) on 16 vCPUs (AMD EPYC), summing to 51 s.", "r²SCAN relaxation (7 atoms, 225 k-points, 6 steps): 16 s on 16 vCPUs (AMD EPYC).", "r²SCAN single point with band energies (7 atoms, 288 k-points, bands at 347 k-points): 14 s on 16 vCPUs (AMD EPYC).", "r²SCAN single point with density of states (7 atoms, 108 k-points, 864-point k-mesh for the density of states): 10 s on 16 vCPUs (AMD EPYC).", "r²SCAN+SOC single point with density of states (7 atoms, 108 k-points, 864-point k-mesh for the density of states): 26 s on 16 vCPUs (AMD EPYC).", "Together these used 42 vCPU-minutes."]}}